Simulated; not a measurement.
{"formula": "MnCrTi3(PO4)6", "space_group": "P1", "property": "electric field gradients and quadrupole couplings", "method": {"name": "r²SCAN+U (U = 1.7 eV on Mn, 1 eV on Cr and 1.4 eV on Ti)", "program": "dft", "known_error": "In our tests on 74 crystals, none a known magnet or with a U, 83 quadrupole couplings lay typically 10% from the measured ones, but small ones can be far off, and in four salts with nearly degenerate d orbitals Fe's Mössbauer splittings were mostly 1.6 to 3 times too large."}, "notes": ["The gradients are for atoms at rest. Vzz is the tensor's principal value of largest size. A coupling is the size of eQVzz/h, for the isotope's tabulated quadrupole moment Q (Stone, IAEA, INDC(NDS)-0833, 2021). A site's number counts its element's sites in the structure's order.", "The gradients are those of the magnetic state, whose order, uneven filling of the orbitals or slight distortion can give a site a gradient or an asymmetry that the structure's symmetry forbids. Where it makes a site's atoms differ, the largest is given. An NQR line leaves out the hyperfine field of that order, which would split it.", "The remaining notes are on the crystal's structure and ground state.", "In our tests on oxides, the gap in r²SCAN with a U missed measured ones by 0.5 eV on average, and was about as often too wide as too narrow.", "r²SCAN+U can choose the wrong magnetic order, or give one to a crystal that really has none.", "With a U, an order of the d orbitals can distort a crystal far more than it really does."], "caution": "Some of these results are doubtful; see the notes after them.", "values": {"sites": {"Mn": {"Vzz_1e21_V_per_m2": -4.39, "asymmetry": 0.07, "Vzz_axis": "at 37° to its shortest bond (to O)", "isotope": "55Mn", "quadrupole_coupling_size_MHz": 35.1, "highest_NQR_line_MHz": 10.5}, "Cr": {"Vzz_1e21_V_per_m2": -6.81, "asymmetry": 0.73, "isotope": "53Cr", "quadrupole_coupling_size_MHz": 24.7, "highest_NQR_line_MHz": 13.4}, "Ti1": {"Vzz_1e21_V_per_m2": 0.69, "asymmetry": 0.56, "isotope": "49Ti", "quadrupole_coupling_size_MHz": 4.14, "highest_NQR_line_MHz": 0.857}, "Ti2": {"Vzz_1e21_V_per_m2": 1.67, "asymmetry": 0.58, "isotope": "49Ti", "quadrupole_coupling_size_MHz": 10.0, "highest_NQR_line_MHz": 2.07}, "Ti3": {"Vzz_1e21_V_per_m2": 1.4, "asymmetry": 0.42, "isotope": "49Ti", "quadrupole_coupling_size_MHz": 8.37, "highest_NQR_line_MHz": 1.76}, "P1": {"Vzz_1e21_V_per_m2": -1.45, "asymmetry": 0.69}, "P2": {"Vzz_1e21_V_per_m2": -1.5, "asymmetry": 0.89}, "P3": {"Vzz_1e21_V_per_m2": -1.0, "asymmetry": 0.86}, "P4": {"Vzz_1e21_V_per_m2": -1.82, "asymmetry": 0.59}, "P5": {"Vzz_1e21_V_per_m2": -1.66, "asymmetry": 0.8}, "P6": {"Vzz_1e21_V_per_m2": -1.44, "asymmetry": 0.66}, "O1": {"Vzz_1e21_V_per_m2": 9.54, "asymmetry": 0.04, "isotope": "17O", "quadrupole_coupling_size_MHz": 5.91, "highest_NQR_line_MHz": 1.77}, "O2": {"Vzz_1e21_V_per_m2": 9.52, "asymmetry": 0.59, "isotope": "17O", "quadrupole_coupling_size_MHz": 5.9, "highest_NQR_line_MHz": 1.67}, "O3": {"Vzz_1e21_V_per_m2": 9.7, "asymmetry": 0.87, "isotope": "17O", "quadrupole_coupling_size_MHz": 6.0, "highest_NQR_line_MHz": 1.62}, "O4": {"Vzz_1e21_V_per_m2": 9.86, "asymmetry": 0.1, "isotope": "17O", "quadrupole_coupling_size_MHz": 6.1, "highest_NQR_line_MHz": 1.83}, "O5": {"Vzz_1e21_V_per_m2": 9.6, "asymmetry": 0.06, "isotope": "17O", "quadrupole_coupling_size_MHz": 5.94, "highest_NQR_line_MHz": 1.78}, "O6": {"Vzz_1e21_V_per_m2": 9.34, "asymmetry": 0.15, "isotope": "17O", "quadrupole_coupling_size_MHz": 5.78, "highest_NQR_line_MHz": 1.73}, "O7": {"Vzz_1e21_V_per_m2": 9.51, "asymmetry": 0.59, "isotope": "17O", "quadrupole_coupling_size_MHz": 5.89, "highest_NQR_line_MHz": 1.67}, "O8": {"Vzz_1e21_V_per_m2": 9.75, "asymmetry": 0.12, "isotope": "17O", "quadrupole_coupling_size_MHz": 6.03, "highest_NQR_line_MHz": 1.8}, "O9": {"Vzz_1e21_V_per_m2": 9.66, "asymmetry": 0.02, "isotope": "17O", "quadrupole_coupling_size_MHz": 5.98, "highest_NQR_line_MHz": 1.79}, "O10": {"Vzz_1e21_V_per_m2": 9.2, "asymmetry": 0.15, "isotope": "17O", "quadrupole_coupling_size_MHz": 5.7, "highest_NQR_line_MHz": 1.7}, "O11": {"Vzz_1e21_V_per_m2": 9.36, "asymmetry": 0.14, "isotope": "17O", "quadrupole_coupling_size_MHz": 5.79, "highest_NQR_line_MHz": 1.73}, "O12": {"Vzz_1e21_V_per_m2": 9.57, "asymmetry": 0.11, "isotope": "17O", "quadrupole_coupling_size_MHz": 5.92, "highest_NQR_line_MHz": 1.77}, "O13": {"Vzz_1e21_V_per_m2": 9.74, "asymmetry": 0.12, "isotope": "17O", "quadrupole_coupling_size_MHz": 6.03, "highest_NQR_line_MHz": 1.8}, "O14": {"Vzz_1e21_V_per_m2": 9.18, "asymmetry": 0.09, "isotope": "17O", "quadrupole_coupling_size_MHz": 5.68, "highest_NQR_line_MHz": 1.7}, "O15": {"Vzz_1e21_V_per_m2": 9.24, "asymmetry": 0.24, "isotope": "17O", "quadrupole_coupling_size_MHz": 5.72, "highest_NQR_line_MHz": 1.7}, "O16": {"Vzz_1e21_V_per_m2": 11.6, "asymmetry": 0.22, "isotope": "17O", "quadrupole_coupling_size_MHz": 7.2, "highest_NQR_line_MHz": 2.14}, "O17": {"Vzz_1e21_V_per_m2": 9.7, "asymmetry": 0.11, "isotope": "17O", "quadrupole_coupling_size_MHz": 6.0, "highest_NQR_line_MHz": 1.8}, "O18": {"Vzz_1e21_V_per_m2": 9.26, "asymmetry": 0.59, "isotope": "17O", "quadrupole_coupling_size_MHz": 5.73, "highest_NQR_line_MHz": 1.62}, "O19": {"Vzz_1e21_V_per_m2": 9.28, "asymmetry": 0.13, "isotope": "17O", "quadrupole_coupling_size_MHz": 5.75, "highest_NQR_line_MHz": 1.72}, "O20": {"Vzz_1e21_V_per_m2": 10.5, "asymmetry": 0.41, "isotope": "17O", "quadrupole_coupling_size_MHz": 6.5, "highest_NQR_line_MHz": 1.89}, "O21": {"Vzz_1e21_V_per_m2": 9.73, "asymmetry": 0.08, "isotope": "17O", "quadrupole_coupling_size_MHz": 6.02, "highest_NQR_line_MHz": 1.8}, "O22": {"Vzz_1e21_V_per_m2": 9.5, "asymmetry": 0.6, "isotope": "17O", "quadrupole_coupling_size_MHz": 5.88, "highest_NQR_line_MHz": 1.66}, "O23": {"Vzz_1e21_V_per_m2": 9.51, "asymmetry": 0.81, "isotope": "17O", "quadrupole_coupling_size_MHz": 5.89, "highest_NQR_line_MHz": 1.61}, "O24": {"Vzz_1e21_V_per_m2": 10.5, "asymmetry": 0.32, "isotope": "17O", "quadrupole_coupling_size_MHz": 6.51, "highest_NQR_line_MHz": 1.92}}}, "structure": {"cell": {"a": 8.53, "b": 8.531, "c": 8.533, "alpha": 119.95, "beta": 119.75, "gamma": 90.11}, "sites": [["Mn", "1a", 0, 0, 0], ["Cr", "1a", 0.8544, 0.1483, 0.7139], ["Ti", "1a", 0.1438, 0.853, 0.2916], ["Ti", "1a", 0.3638, 0.6351, 0.7332], ["Ti", "1a", 0.6305, 0.3646, 0.268], ["P", "1a", 0.0267, 0.2459, 0.4914], ["P", "1a", 0.2434, 0.4548, 0.2144], ["P", "1a", 0.4588, 0.9712, 0.2146], ["P", "1a", 0.5425, 0.0317, 0.7881], ["P", "1a", 0.75, 0.5393, 0.784], ["P", "1a", 0.9661, 0.7567, 0.5133], ["O", "1a", 0.0033, 0.8191, 0.3908], ["O", "1a", 0.058, 0.0842, 0.326], ["O", "1a", 0.081, 0.2593, 0.0219], ["O", "1a", 0.1386, 0.719, 0.6495], ["O", "1a", 0.1792, 0.6158, 0.1932], ["O", "1a", 0.2091, 0.4195, 0.6659], ["O", "1a", 0.2617, 0.9391, 0.1808], ["O", "1a", 0.2863, 0.4893, 0.426], ["O", "1a", 0.3801, 0.9893, 0.5656], ["O", "1a", 0.4147, 0.4508, 0.2009], ["O", "1a", 0.4479, 0.7855, 0.0321], ["O", "1a", 0.4848, 0.1367, 0.1975], ["O", "1a", 0.514, 0.8621, 0.7974], ["O", "1a", 0.5518, 0.2167, 0.9673], ["O", "1a", 0.5798, 0.5462, 0.7995], ["O", "1a", 0.6195, 0.0121, 0.4346], ["O", "1a", 0.7056, 0.5034, 0.5718], ["O", "1a", 0.7381, 0.0652, 0.8185], ["O", "1a", 0.7846, 0.5834, 0.3391], ["O", "1a", 0.8175, 0.3818, 0.8131], ["O", "1a", 0.856, 0.2849, 0.3561], ["O", "1a", 0.9132, 0.7353, 0.9745], ["O", "1a", 0.9349, 0.92, 0.6782], ["O", "1a", 0.9963, 0.1873, 0.6216]], "relaxed_in": "r²SCAN+U (U = 1.7 eV on Mn, 1 eV on Cr and 1.4 eV on Ti)", "starting_structure": "a calculated one from the Materials Project"}, "ground_state": {"method": "r²SCAN+U", "program": "dft", "energy_above_hull_meV_per_atom": 22, "magnetic_order": "ferromagnetic", "kind_of_order_is_decided_in_this_method": false}, "notes_on_the_results": {"notes": ["By Löwdin's projections, Mn's d orbitals hold 5.16 electrons, and dxy + dx²−y² − (dxz + dyz)/2 − dz² is −0.01, with z along the axis of Vzz. These counts move charge from anions to cations, so they compare only between sites with like neighbours, and to about 0.03 electron. A positive imbalance makes Vzz more positive, but uneven p orbitals, which aren't counted, often outweigh it.", "Where the asymmetry is near 1, Vzz's sign and axis say little.", "The remaining notes are on the crystal's structure and ground state.", "The crystal's relaxation began in space group R3 with 35 atoms in the primitive cell, and didn't keep that symmetry.", "The magnetic order is undecided, since the lowest states are too close to rank with confidence.", "The electrons with a U may settle in several states, and this is the lowest that a search found in this cell."]}, "run_times": {"this_property": ["r²SCAN+U single point with electric field gradients (35 atoms, 160 k-points, spin-polarised): 4.0 min on 16 vCPUs (AMD EPYC).", "r²SCAN+U single point (35 atoms, 160 k-points, spin-polarised): 5.2 min on 16 vCPUs (AMD EPYC).", "Together these used 2.5 vCPU-hours."]}}